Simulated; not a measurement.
{"formula": "K3Ba2CeO6", "space_group": "C2/m", "property": "electric field gradients and quadrupole couplings", "method": {"name": "r²SCAN", "program": "dft", "known_error": "In our tests on 74 crystals, none a known magnet or with a U, 83 quadrupole couplings lay typically 10% from the measured ones, but small ones can be far off, and in four salts with nearly degenerate d orbitals Fe's Mössbauer splittings were mostly 1.6 to 3 times too large."}, "notes": ["The gradients are for atoms at rest. Vzz is the tensor's principal value of largest size. A coupling is the size of eQVzz/h, for the isotope's tabulated quadrupole moment Q (Stone, IAEA, INDC(NDS)-0833, 2021). A site's number counts its element's sites in the structure's order.", "Spin–orbit coupling is left out, which can move the gradients at and beside Ce. In our tests it moved some heavy elements' by next to nothing, and Bi's in Bi₂Se₃ by over half.", "The gradients are those of the magnetic state, whose order, uneven filling of the orbitals or slight distortion can give a site a gradient or an asymmetry that the structure's symmetry forbids. Where it makes a site's atoms differ, the largest is given. An NQR line leaves out the hyperfine field of that order, which would split it.", "The remaining notes are on the crystal's structure and ground state.", "r²SCAN leaves the 4f electron of trivalent Ce at the Fermi level, which can make an insulator a metal. A partly filled 4f shell has several states in r²SCAN, and a calculation can end in one that is up to 0.1 eV per atom above the lowest.", "Without a U, r²SCAN can turn an insulating oxide or halide with moments into a metal.", "r²SCAN can give a metal moments that are too large, or that the real one lacks, and can choose the wrong order."], "caution": "Some of these results are doubtful; see the notes after them.", "values": {"sites": {"K1": {"Vzz_1e21_V_per_m2": -4.18, "asymmetry": 0.54, "Vzz_axis": "at 36° to its shortest bond (to O)", "isotope": "39K", "quadrupole_coupling_size_MHz": 6.09, "highest_NQR_line_MHz": 3.19}, "K2": {"Vzz_1e21_V_per_m2": -2.79, "asymmetry": 0.25, "Vzz_axis": "at 63° to its shortest bond (to O)", "isotope": "39K", "quadrupole_coupling_size_MHz": 4.06, "highest_NQR_line_MHz": 2.05}, "Ba": {"Vzz_1e21_V_per_m2": 20.7, "asymmetry": 0.22, "isotope": "137Ba", "quadrupole_coupling_size_MHz": 118, "highest_NQR_line_MHz": 59.6}, "Ce": {"Vzz_1e21_V_per_m2": null}, "O1": {"Vzz_1e21_V_per_m2": 1.74, "asymmetry": 0.82, "isotope": "17O", "quadrupole_coupling_size_MHz": 1.08, "highest_NQR_line_MHz": 0.293}, "O2": {"Vzz_1e21_V_per_m2": 2.42, "asymmetry": 0.61, "isotope": "17O", "quadrupole_coupling_size_MHz": 1.5, "highest_NQR_line_MHz": 0.423}}}, "structure": {"cell": {"a": 6.616, "b": 11.39, "c": 6.615, "beta": 110.06}, "sites": [["K", "2a", 0, 0, 0], ["K", "4g", 0, 0.3403, 0], ["Ba", "4h", 0, 0.1665, 0.5], ["Ce", "2d", 0, 0.5, 0.5], ["O", "4i", 0.2752, 0, 0.6984], ["O", "8j", 0.2098, 0.357, 0.7039]], "relaxed_in": "r²SCAN", "starting_structure": "a calculated one from the Alexandria database"}, "ground_state": {"method": "r²SCAN", "program": "dft", "energy_above_hull_meV_per_atom": 55, "magnetic_order": "ferromagnetic", "kind_of_order_is_decided_in_this_method": false}, "notes_on_the_results": {"notes": ["In 10²¹ V/m², Vzz comes out as +17.2 (asymmetry 0.02) at Ce. That isn't given as a value, since the f shell may be partly filled, and this calculation can't be relied on for which of its orbitals are filled.", "At Ba, O1 and O2, a coarser mesh of k-points may change the gradient by up to a quarter, or by 0.04 × 10²¹ V/m² where it is small.", "Where the asymmetry is near 1, Vzz's sign and axis say little.", "The remaining notes are on the crystal's structure and ground state.", "The magnetic order is undecided, since the lowest states are too close to rank with confidence.", "The ground state's Fermi level lies about 0.1 eV below a gap of about 2.6 eV, with 1 hole between them for every 12 atoms."]}, "run_times": {"this_property": ["r²SCAN single point with electric field gradients, 2 runs (12 atoms, spin-polarised): 69 s (448 k-points) and 72 s (768 k-points) on 16 vCPUs (Intel Xeon)."]}}